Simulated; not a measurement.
{"formula": "LiZrSbS4", "space_group": "Imma", "property": "spin–orbit splittings at the band edges", "method": {"name": "r²SCAN with spin–orbit coupling", "program": "dft", "known_error": "In our tests on 11 semiconductors with no atom heavier than tellurium, r²SCAN's split-off energies were typically 5% under the measured ones (in Carrier and Wei, arXiv:cond-mat/0403409), while its gaps are usually too narrow, and its spin splittings have had only one test against measurement (Sakano et al., arXiv:1205.3005)."}, "notes": ["The bands, and so the gap, were made self-consistent with spin–orbit coupling, with no atom moved.", "The crystal has an inversion, which with time reversal keeps every level twofold, so no band's spins are split.", "Coordinates of k are in the reciprocal axes of the conventional cell."], "caution": "The crystal's structure or ground state is in some doubt; see the notes after the results.", "structure": {"cell": {"a": 7.527, "b": 7.728, "c": 11.105}, "sites": [["Li", "4e", 0, 0.25, 0.6262], ["Zr", "4c", 0.25, 0.25, 0.25], ["Sb", "4a", 0, 0, 0], ["S", "8h", 0, 0.0192, 0.2435], ["S", "8i", 0.2485, 0.25, 0.4803]], "relaxed_in": "r²SCAN", "starting_structure": "a calculated one from the Alexandria database"}, "values": {"r²SCAN_gap_without_the_coupling_eV": 0.6, "r²SCAN_gap_with_the_coupling_eV": 0.59, "valence_top_at": "zone-boundary point k = (0, 0, 1)", "conduction_bottom_at": "Γ", "valence_spin_splitting_meV": 0, "valence_spin_splitting_coefficient_α_eV_Å": 0, "conduction_spin_splitting_meV": 0, "conduction_spin_splitting_coefficient_α_eV_Å": 0}, "ground_state": {"method": "r²SCAN", "program": "dft", "energy_above_hull_meV_per_atom": 7, "magnetic_order": "none"}, "notes_on_the_results": {"notes": ["Without the coupling, neither edge is a threefold level that lies clear of the other bands, so no split-off energy is given.", "The remaining notes are on the crystal's structure and ground state.", "Without spin–orbit coupling, a narrow gap in r²SCAN of a compound of Sb, Te, Hg or Tl can be too wide as well as too narrow."]}, "run_times": {"this_property": ["r²SCAN+SOC single point with band energies (14 atoms, 48 k-points, with a search for the band edges over many further k-points): 24 s on 16 vCPUs (Intel Xeon)."]}}